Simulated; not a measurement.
{"formula": "Ba2UNbO6", "space_group": "C2/m", "property": "band gap", "method": {"name": "HSE06, without phonons or spin–orbit coupling", "program": "dft", "known_error": "We have no test on such magnets, and in our tests on four magnetic dioxides of actinides HSE06 missed the measured gap by 0.3 eV on average."}, "notes": ["The least direct gap is taken within one spin.", "HSE06's band edges were sought on its k-mesh, at points where the ground state's bands lie at or near their edges, and where its own levels pointed to a narrower gap. So a place that symmetry doesn't fix is usually taken from those bands, and is only rough.", "HSE06 with spin–orbit coupling isn't set up here for magnets.", "Spin–orbit coupling, which is left out, splits a partly filled f shell, and may change this gap markedly.", "An atomic sphere holds only a third to three quarters of a 4d or 5d ion's spin.", "Coordinates of k are in the reciprocal axes of the conventional cell.", "The remaining notes are on the crystal's structure and ground state.", "The ground state's moments on uranium are the spins alone, without the orbital moments that spin–orbit coupling brings. The real moments on uranium, and their order, may be quite different, or they may vanish.", "r²SCAN+U can choose the wrong magnetic order, or give one to a crystal that really has none."], "caution": "Some of these results are doubtful; see the notes after them.", "values": {"band_gap_eV": 0.41, "gap_type": "indirect", "valence_top_at": "near k = (0.07, 0.67, −0.09)", "conduction_bottom_at": "Γ", "least_direct_gap_eV": 1.04, "least_direct_gap_at": "zone-boundary point k = (0.5, 0.5, 0)", "band_gap_with_spin_orbit_eV": null, "sizes_of_the_largest_moments_within_atomic_spheres_μB": {"U": 1.68, "Nb": 0.45}}, "structure": {"cell": {"a": 10.436, "b": 6.017, "c": 6.093, "beta": 125.15}, "sites": [["Ba", "4i", 0.2477, 0, 0.7439], ["U", "2a", 0, 0, 0], ["Nb", "2d", 0, 0.5, 0.5], ["O", "4i", 0.2613, 0, 0.2205], ["O", "8j", 0.0234, 0.2607, 0.2867]], "relaxed_in": "r²SCAN+U (U = 1 eV on uranium)", "starting_structure": "a calculated one, made by putting other elements into a structure from the Materials Project or the Crystallography Open Database and relaxing it with the learned potential PET-OMat"}, "ground_state": {"method": "r²SCAN+U", "program": "dft", "energy_above_hull_meV_per_atom": 51, "band_gap_eV": 0.0, "band_gap_with_spin_orbit_eV": 0.0, "magnetic_order": "ferromagnetic"}, "notes_on_the_results": {"notes": ["Both edges belong to the majority spin.", "HSE06's state is the lower of two that were found with the d or f orbitals filled differently, by 4 meV per atom.", "HSE06 can hold up moments and open a false gap in a compound of a 4d or 5d metal that is really a metal, as many ruthenates and molybdates are.", "The remaining notes are on the crystal's structure and ground state.", "The crystal comes out as a metal with its U, which suits insulators: a U favours moments, and an order of charges or orbitals that would open a gap can be missed."]}, "run_times": {"this_property": ["HSE06 single point with band energies, 3 runs (10 atoms, 5×5×5 k-mesh, spin-polarised): from 15 min (bands at 7 k-points) to 18 min (bands at 9 k-points) on 16 vCPUs (Intel Xeon), summing to 49 min.", "PBEsol+U single point, 2 runs (10 atoms, 16 k-points, spin-polarised): 14 to 22 s each on 4 vCPUs (Intel Xeon).", "PBEsol+U search for the lowest filling of the orbitals (10 atoms, 16 k-points, spin-polarised, light settings): 76 s on 4 vCPUs (Intel Xeon).", "HSE06 single point with band energies, with its SCF unconverged, 2 runs (10 atoms, 5×5×5 k-mesh, spin-polarised): 4.6 min (bands at 7 k-points) and 4.8 min (bands at 9 k-points) on 16 vCPUs (Intel Xeon).", "Together these used 16 vCPU-hours."]}}